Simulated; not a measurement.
{"formula": "WRh2Cu", "space_group": "Pmmn", "property": "relaxed structure and formation energy", "method": {"name": "r²SCAN", "program": "dft", "known_error": "On alloys and other crystals with few anions or none in our tests, it missed measured formation enthalpies by 0.05 eV per atom and volumes by 1.5% on average. Its competing phases and elements may have used any of our builds. Put on one zero, their energies agreed within 0.13 meV per atom in nine of ten, but about one magnetic run in fifty ended in another state."}, "notes": ["A learned potential took the relaxation's first steps, and DFT finished it. No distortion of lower symmetry was looked for, except any that an order of spins or orbitals brings, so the crystal may be unstable against one.", "The values with spin–orbit coupling rest on a further run, with no atom moved. All the others leave it out.", "The hull is built from a list of measured and predicted phases of these elements, in the same method. Most of those were relaxed by a learned potential and then loosely by DFT, which in a few left the potential's cell as it was.", "In our tests the cohesive energies of 22 transition metals missed by 0.4 eV per atom on average, and a compound carries its elements' errors in proportion.", "The states at the Fermi level are averaged over about 0.1 eV.", "The formation energy is relative to bcc W, fcc Rh and fcc Cu.", "Our list of phases has no other structure of this formula, so none was compared."], "structure": {"origin_choice": 2, "cell": {"a": 4.337, "b": 5.457, "c": 4.601}, "sites": [["W", "2a", 0.25, 0.25, 0.1652], ["Rh", "4e", 0.25, 0.0023, 0.6833], ["Cu", "2b", 0.25, 0.75, 0.177]], "relaxed_in": "r²SCAN", "before_relaxation": {"source": "a calculated one from the Alexandria database", "space_group": "Pmmn", "origin_choice": 2, "cell": {"a": 4.376, "b": 5.518, "c": 4.658}, "sites": [["W", "2a", 0.25, 0.25, 0.166], ["Rh", "4e", 0.25, 0.0025, 0.6831], ["Cu", "2b", 0.25, 0.75, 0.176]]}}, "values": {"formation_energy_eV_per_atom": -0.158, "energy_above_hull_meV_per_atom": 40, "cohesive_energy_eV_per_atom": 5.84, "band_gap_eV": 0.0, "states_at_fermi_level_per_eV_per_atom": 0.42, "unenhanced_sommerfeld_coefficient_mJ_per_K2_per_mol_of_atoms": 0.98, "density_g_per_cm3": 13.82, "volume_Å3_per_atom": 13.61, "magnetic_order": "none", "formation_energy_with_spin_orbit_eV_per_atom": -0.152, "band_gap_with_spin_orbit_eV": 0.0, "states_at_fermi_level_with_spin_orbit_per_eV_per_atom": 0.42, "dimensions_of_bonding": 3, "is_polar": false, "nearest_neighbours_Å": {"W–Rh": 2.6, "Rh–Cu": 2.64}, "neighbours": {"W": "8 Rh (2 at 2.60, 4 at 2.66 and 2 at 2.74 Å) and 4 Cu (2 at 2.68 and 2 at 2.73 Å) [anticuboctahedron]", "Rh": "4 W (1 at 2.60, 2 at 2.66 and 1 at 2.74 Å), 4 Cu (2 at 2.64, 1 at 2.66 and 1 at 2.71 Å) and 4 Rh (1 at 2.70 and 3 at 2.75 Å) [anticuboctahedron]", "Cu": "8 Rh (4 at 2.64, 2 at 2.66 and 2 at 2.71 Å) and 4 W (2 at 2.68 and 2 at 2.73 Å) [anticuboctahedron]"}, "shortest_distances_of_other_pairs_Å": {"W–W": 3.8, "Cu–Cu": 3.85}, "lowest_mixture_of_other_formulas": [{"formula": "WRh2", "space_group": "Pnma", "share_of_atoms": 0.75, "formation_energy_eV_per_atom": -0.264, "structure_is_from": "Alexandria"}, {"formula": "Cu", "share_of_atoms": 0.25}], "energy_above_that_mixture_meV_per_atom": 40}, "notes_on_the_results": {"notes": ["No lower state came from starting with parallel spins."]}, "run_times": {"relaxation_and_ground_state": ["The learned potential PET-MAD, first guess at the structure, which DFT may not use (8 atoms): 13 s on 4 vCPUs (Intel Xeon).", "r²SCAN single point, 5 runs (8 atoms): from 8 s (300 k-points, light settings) to 16 s (864 k-points) on 4 vCPUs, summing to 61 s.", "r²SCAN relaxation, 2 runs (8 atoms): 8 s (360 k-points, 6 steps) and 11 s (864 k-points, 4 steps) on 16 vCPUs (AMD EPYC).", "r²SCAN single point with band energies (8 atoms, 420 k-points, bands at 342 k-points): 7 s on 16 vCPUs (AMD EPYC).", "r²SCAN single point with density of states (8 atoms, 216 k-points, 1,728-point k-mesh for the density of states): 14 s on 16 vCPUs (Intel Xeon).", "r²SCAN+SOC single point with density of states (8 atoms, 216 k-points, 1,728-point k-mesh for the density of states): 31 s on 16 vCPUs (AMD EPYC).", "Together these used 24 vCPU-minutes."]}}